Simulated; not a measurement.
{"material": "amorphous SiO₂/largely crystalline HfO₂ with an oxide layer of 75% Be and 25% Ta", "family": "dipole layers between amorphous silica and largely crystalline hafnia", "design": {"dopant": "Be", "codopant": "Ta", "share": 25}, "added_cations_1e14_per_cm2": {"Be": 5.44, "Ta": 1.81}, "method": "Learned potentials made this structure. NEP89 quenched the two films, and PET-MAD relaxed them, and then, with every mass set to 25 u, melted the middle of the stack at 5000 K, held it at 3200 K for 4.5 ps, cooled it to 1400 K in 9 ps and then to 100 K, and relaxed it. r²SCAN at 500 eV (PAW, Γ point, dipole correction) then relaxed it for up to 12 steps, towards 0.12 eV/Å. Atoms tagged 0 stayed where the potentials put them, and those tagged 2 moved as one body. The undoped stacks' and crystalline oxides' values were calculated beforehand in the DFT code, with the same PAW files. A threshold shift is the vacuum step of a blank, which is the same stack with a layer of HfO₂, less this stack's.", "check_against_measurements": "This method missed its check: for six elements, differences between mean shifts were 0.32 V off, where 0.25 was allowed and predicting no change gives 0.44. That supports a large change's direction, and not its size. The other quantities are unchecked. No measured shift was compared for Be.", "limits": "There is no silicon channel, gate metal or fixed charge, and the layer was put at the interface by hand. The potentials have no explicit long-range electrostatics. PET-MAD's energies favour large dipoles more than r²SCAN's do, so it probably exaggerates differences between layers. The slab's free faces can set its gap. The melt's height is fixed by an assumed volume for each oxide, which the added thickness mostly repeats.", "note": "This is one small glass. Its step scatters from glass to glass by 0.6 to 1.2 V, depending on the layer, so only the mean of many is a prediction. A state's shares are as the DFT code divides it among the atoms, and another division would give other shares.", "zero_of_the_shifts": "The blank only adds HfO₂ to HfO₂, which should shift nothing, yet its vacuum step lies 0.26 ± 0.05 V from that of the stack with no layer, for an unknown cause. So the zero of these shifts is unsure by about that much, and those from the blank were mostly more negative than the measured ones.", "threshold_shift_of_all_cells_V": {"mean": 0.172, "standard_error": 0.075, "cells": 128, "mean_from_the_stack_with_no_layer": 0.437}, "r2SCAN": {"vacuum_step_hafnia_less_silica_eV": -2.793, "slab_gap_eV": 3.257, "highest_filled_state_shares": {"O": 0.95, "Si": 0.03, "Hf": 0.0, "Be": 0.02, "Ta": 0.0}, "lowest_empty_state_shares": {"O": 0.4, "Si": 0.0, "Hf": 0.6, "Be": 0.0, "Ta": 0.0}, "threshold_shift_V": 0.932, "largest_force_left_eV_per_angstrom": 0.102, "dopants": {"Be": {"effective_coordination_number": 2.85, "oxygen_bond_angstrom": 1.535, "share_of_its_oxygens_on_Si": 0.47, "share_of_its_oxygens_on_Hf": 0.41}, "Ta": {"effective_coordination_number": 4.51, "oxygen_bond_angstrom": 1.912, "share_of_its_oxygens_on_Si": 0.5, "share_of_its_oxygens_on_Hf": 0.2}}, "Si_O_Si_bridges": 41, "oxygens_on_one_Si": 14, "O_O_bonds": 0}, "structure_from_the_learned_potentials": {"cell_angstrom": [10.5, 10.5, 28.0], "elements": "O O O O Si O Si O O O O O Si O O Si Si Si O Si Si O O O Si O Si O O Si O O O Si O O O O O Si Si O O Si O O O O O Si Si O O O O O O Si Si O Si O O O Si Si O O Si O O Si O Hf Hf O O O O O O O O O O O O Hf O O Hf Hf O O O Hf Hf O O Hf O Hf Hf O Hf Hf Hf Hf O O Hf O Hf O O O O O O O O O O Hf O O O O Hf Hf Hf Hf O O O O Hf O Hf O O Hf O O O Be O O O O Ta O Be O Ta Be O O Be Be Be O O", "tags": "0100111100100001010001101111000100100000111011001000101111110001101011012121122222111221122212221112111211211122221211112111212221121222222121111111111111111111111", "positions_angstrom": [[7.958, 3.794, 7.598], [6.234, 8.631, 9.988], [5.118, 6.359, 5.298], [9.864, 5.05, 6.047], [2.854, 9.757, 9.486], [0.686, 2.856, 9.638], [2.782, 5.756, 12.381], [6.667, 10.333, 12.058], [9.252, 0.925, 7.749], [0.346, 1.408, 5.616], [4.69, 3.542, 11.609], [6.62, 9.999, 7.612], [1.799, 3.466, 8.56], [5.679, 4.941, 7.386], [5.818, 0.955, 5.439], [1.123, 8.135, 11.545], [1.825, 1.175, 6.294], [6.187, 8.872, 11.637], [1.164, 7.209, 6.504], [4.845, 2.131, 5.989], [5.746, 4.946, 5.754], [6.432, 3.69, 9.643], [7.082, 2.443, 11.835], [1.703, 10.051, 6.299], [0.949, 1.448, 10.399], [4.697, 8.76, 12.149], [7.845, 6.339, 11.796], [3.833, 6.351, 11.348], [5.318, 7.782, 7.627], [0.31, 5.913, 7.078], [3.46, 8.271, 5.953], [1.112, 1.854, 11.963], [8.858, 8.914, 8.778], [5.643, 9.071, 8.561], [2.546, 8.736, 10.833], [2.117, 8.838, 8.378], [7.311, 4.863, 5.289], [4.976, 3.59, 5.237], [1.847, 2.175, 7.582], [2.095, 8.552, 6.779], [9.388, 7.488, 9.371], [9.05, 6.068, 12.864], [7.886, 0.694, 9.976], [9.296, 1.217, 6.12], [6.884, 5.057, 11.83], [3.132, 3.753, 9.365], [4.357, 10.012, 8.878], [9.771, 6.56, 8.104], [8.399, 6.599, 10.286], [6.4, 3.652, 8.07], [5.002, 7.804, 6.027], [8.697, 2.614, 5.543], [0.128, 7.877, 10.342], [8.28, 0.032, 5.57], [10.405, 0.271, 9.993], [9.026, 0.804, 12.424], [2.257, 4.276, 11.947], [9.062, 0.039, 9.09], [7.702, 0.975, 11.585], [3.301, 5.698, 13.921], [6.719, 10.214, 5.974], [3.318, 1.574, 5.716], [5.481, 2.404, 7.499], [9.779, 7.34, 15.089], [9.734, 5.854, 14.311], [8.514, 4.124, 6.101], [2.349, 0.701, 9.944], [6.064, 8.851, 5.35], [6.22, 3.682, 11.243], [7.129, 7.706, 12.266], [1.253, 4.799, 7.811], [3.05, 6.513, 15.28], [6.347, 2.398, 20.939], [7.177, 9.45, 18.764], [7.812, 2.396, 22.332], [5.832, 9.461, 17.243], [5.657, 4.039, 19.136], [1.094, 5.898, 20.942], [1.094, 9.403, 20.939], [1.097, 2.401, 20.949], [9.07, 9.411, 20.741], [3.858, 7.652, 22.698], [8.312, 0.796, 18.613], [4.421, 0.847, 15.29], [7.657, 6.421, 16.847], [6.664, 4.144, 22.761], [3.821, 9.412, 20.742], [7.08, 2.356, 18.933], [1.84, 7.596, 15.12], [3.856, 4.15, 22.708], [5.234, 7.646, 21.232], [7.816, 5.895, 22.33], [0.046, 5.771, 17.157], [1.419, 7.651, 22.751], [9.072, 2.399, 20.75], [5.228, 0.648, 21.231], [4.436, 4.107, 17.418], [5.764, 0.685, 19.177], [5.717, 7.789, 19.187], [10.478, 0.651, 21.234], [0.881, 0.611, 19.131], [4.458, 7.96, 17.537], [1.561, 9.241, 18.638], [6.669, 7.646, 22.757], [1.597, 5.817, 18.468], [9.456, 0.634, 16.813], [7.817, 9.4, 22.328], [1.664, 2.491, 18.737], [8.138, 7.614, 18.906], [8.427, 9.379, 17.093], [2.566, 5.898, 22.328], [6.344, 9.398, 20.942], [2.565, 2.4, 22.336], [9.104, 4.15, 22.705], [6.215, 4.298, 15.904], [1.412, 0.648, 22.76], [8.297, 2.32, 16.371], [0.446, 9.285, 16.924], [3.238, 9.756, 17.679], [0.316, 4.076, 19.035], [9.103, 0.648, 22.706], [0.265, 7.625, 19.003], [10.204, 2.402, 14.189], [6.875, 5.982, 18.703], [6.661, 0.648, 22.757], [8.105, 4.134, 18.382], [3.854, 0.651, 22.704], [1.416, 4.152, 22.763], [10.481, 7.651, 21.229], [4.618, 0.662, 17.143], [9.393, 7.587, 17.234], [10.48, 4.148, 21.237], [2.834, 4.276, 18.79], [9.071, 5.901, 20.745], [9.108, 7.652, 22.698], [3.824, 5.896, 20.745], [2.565, 9.403, 22.326], [3.821, 2.403, 20.75], [5.228, 4.145, 21.236], [3.286, 2.186, 17.591], [6.345, 5.894, 20.946], [9.603, 3.942, 17.068], [2.741, 7.477, 18.563], [9.746, 10.459, 14.917], [0.298, 2.284, 17.184], [3.054, 1.092, 14.712], [0.613, 9.047, 12.79], [2.526, 2.525, 14.407], [1.515, 6.779, 12.295], [4.308, 7.442, 15.664], [1.179, 3.169, 13.386], [2.014, 10.408, 14.736], [9.601, 1.068, 13.741], [5.904, 2.333, 17.235], [0.764, 9.119, 14.698], [3.435, 3.789, 10.84], [8.78, 4.866, 15.281], [2.812, 5.446, 16.551], [3.823, 7.844, 11.431], [6.849, 2.923, 16.139], [7.343, 5.326, 15.802], [5.13, 5.972, 17.708], [0.575, 4.938, 14.117]]}, "structure_after_r2SCAN": {"cell_angstrom": [10.5, 10.5, 28.0], "elements": "O O O O Si O Si O O O O O Si O O Si Si Si O Si Si O O O Si O Si O O Si O O O Si O O O O O Si Si O O Si O O O O O Si Si O O O O O O Si Si O Si O O O Si Si O O Si O O Si O Hf Hf O O O O O O O O O O O O Hf O O Hf Hf O O O Hf Hf O O Hf O Hf Hf O Hf Hf Hf Hf O O Hf O Hf O O O O O O O O O O Hf O O O O Hf Hf Hf Hf O O O O Hf O Hf O O Hf O O O Be O O O O Ta O Be O Ta Be O O Be Be Be O O", "tags": "0100111100100001010001101111000100100000111011001000101111110001101011012121122222111221122212221112111211211122221211112111212221121222222121111111111111111111111", "positions_angstrom": [[7.958, 3.794, 7.598], [6.218, 8.624, 9.999], [5.118, 6.359, 5.298], [9.864, 5.05, 6.047], [2.87, 9.747, 9.466], [0.707, 2.853, 9.657], [2.841, 5.674, 12.192], [6.598, 10.335, 12.056], [9.252, 0.925, 7.749], [0.346, 1.408, 5.616], [4.719, 3.518, 11.593], [6.62, 9.999, 7.612], [1.799, 3.466, 8.56], [5.679, 4.941, 7.386], [5.818, 0.955, 5.439], [1.2, 8.071, 11.441], [1.825, 1.175, 6.294], [6.211, 8.833, 11.652], [1.164, 7.209, 6.504], [4.845, 2.131, 5.989], [5.746, 4.946, 5.754], [6.457, 3.682, 9.646], [7.106, 2.451, 11.851], [1.703, 10.051, 6.299], [0.95, 1.416, 10.36], [4.75, 8.555, 12.189], [7.887, 6.336, 11.744], [3.837, 6.264, 11.107], [5.318, 7.782, 7.627], [0.31, 5.913, 7.078], [3.46, 8.271, 5.953], [1.107, 1.756, 11.945], [8.858, 8.914, 8.778], [5.643, 9.071, 8.561], [2.63, 8.691, 10.786], [2.117, 8.838, 8.378], [7.311, 4.863, 5.289], [4.976, 3.59, 5.237], [1.847, 2.175, 7.582], [2.095, 8.552, 6.779], [9.392, 7.49, 9.344], [9.164, 6.008, 12.713], [7.881, 0.674, 9.997], [9.296, 1.217, 6.12], [6.888, 5.081, 11.828], [3.174, 3.714, 9.299], [4.357, 10.012, 8.878], [9.771, 6.56, 8.104], [8.387, 6.6, 10.231], [6.4, 3.652, 8.07], [5.002, 7.804, 6.027], [8.697, 2.614, 5.543], [0.172, 7.838, 10.276], [8.28, 0.032, 5.57], [10.398, 0.255, 9.973], [8.983, 0.779, 12.463], [2.278, 4.193, 11.809], [9.046, 0.037, 9.08], [7.672, 0.959, 11.599], [3.445, 5.592, 13.698], [6.719, 10.214, 5.974], [3.318, 1.574, 5.716], [5.481, 2.404, 7.499], [9.97, 7.254, 14.913], [9.89, 5.791, 14.128], [8.514, 4.124, 6.101], [2.355, 0.679, 9.941], [6.064, 8.851, 5.35], [6.252, 3.686, 11.24], [7.257, 7.734, 12.257], [1.253, 4.799, 7.811], [3.24, 6.401, 15.06], [6.697, 2.245, 20.68], [7.408, 9.292, 18.509], [8.162, 2.242, 22.072], [6.077, 9.315, 16.968], [5.937, 3.866, 18.876], [1.444, 5.745, 20.683], [1.444, 9.25, 20.68], [1.447, 2.248, 20.69], [9.42, 9.258, 20.482], [4.208, 7.499, 22.439], [8.579, 0.62, 18.462], [4.646, 0.756, 15.01], [7.83, 6.344, 16.604], [7.014, 3.991, 22.502], [4.171, 9.259, 20.483], [7.354, 2.208, 18.606], [2.051, 7.509, 14.968], [4.206, 3.997, 22.449], [5.584, 7.493, 20.973], [8.166, 5.742, 22.071], [0.258, 5.632, 16.928], [1.769, 7.498, 22.492], [9.422, 2.246, 20.49], [5.578, 0.495, 20.972], [4.676, 3.95, 17.176], [6.033, 0.538, 18.911], [5.975, 7.658, 18.926], [10.828, 0.498, 20.974], [1.08, 0.463, 18.855], [4.708, 7.813, 17.29], [1.837, 9.089, 18.404], [7.019, 7.493, 22.498], [1.857, 5.667, 18.192], [9.768, 0.478, 16.723], [8.167, 9.247, 22.069], [1.925, 2.354, 18.483], [8.391, 7.444, 18.705], [8.681, 9.237, 16.898], [2.916, 5.745, 22.069], [6.694, 9.244, 20.683], [2.915, 2.246, 22.077], [9.454, 3.997, 22.446], [6.433, 4.17, 15.698], [1.762, 0.495, 22.501], [8.495, 2.165, 16.285], [0.683, 9.176, 16.723], [3.486, 9.614, 17.428], [0.601, 3.937, 18.788], [9.453, 0.495, 22.447], [0.544, 7.482, 18.758], [10.314, 2.399, 14.18], [7.122, 5.818, 18.438], [7.011, 0.495, 22.498], [8.38, 4.032, 18.13], [4.204, 0.498, 22.445], [1.766, 3.999, 22.504], [10.831, 7.498, 20.97], [4.861, 0.507, 16.847], [9.619, 7.445, 17.029], [10.83, 3.995, 20.978], [3.095, 4.129, 18.55], [9.421, 5.748, 20.486], [9.458, 7.499, 22.439], [4.174, 5.743, 20.486], [2.915, 9.25, 22.067], [4.171, 2.25, 20.491], [5.578, 3.992, 20.977], [3.539, 2.026, 17.359], [6.695, 5.741, 20.687], [9.855, 3.801, 16.769], [2.998, 7.335, 18.32], [9.983, 10.404, 14.798], [0.568, 2.162, 16.946], [3.265, 1.008, 14.464], [0.696, 9.0, 12.669], [2.685, 2.438, 14.268], [1.584, 6.714, 12.193], [4.547, 7.265, 15.434], [1.303, 3.096, 13.293], [2.249, 10.315, 14.52], [9.727, 1.051, 13.692], [6.112, 2.18, 16.964], [0.979, 9.051, 14.544], [3.504, 3.726, 10.751], [8.946, 4.772, 15.074], [3.009, 5.313, 16.318], [3.911, 7.747, 11.307], [7.073, 2.787, 15.899], [7.523, 5.229, 15.574], [5.331, 5.815, 17.517], [0.736, 4.884, 13.994]]}, "run_times": ["melt and quench of 2 cells with the learned potential PET-MAD, 64 runs (163 atoms): 3,108 to 7,064 s each on 4 vCPUs (AMD EPYC).", "r²SCAN relaxation, 128 runs (163 atoms): 104 to 1,560 s each on 16 vCPUs (AMD EPYC, Intel Xeon).", "HSE06 single point, 4 runs (163 atoms): 369 to 661 s each on 16 vCPUs (AMD EPYC, Intel Xeon)."]}